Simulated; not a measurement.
{"formula": "RuSb2", "space_group": "Pnnm", "property": "an insulator's band gap by Slater's half-occupation idea, a semilocal stand-in for GW", "method": {"name": "the DFT-1/2 method, starting from the crystal as relaxed in r²SCAN", "program": "VASP 6.6.1; Quantum ESPRESSO 7.5 for the free atoms' tabulated potentials", "run_in": "PBEsol-1/2", "in_general": "Ferreira, Marques and Teles's method (2008) adds to PBEsol the change in an atom's potential on losing half an electron, cut off to give the widest gap. It is self-consistent, without spin–orbit coupling. Against Tran and Blaha's measured gaps (2017), ours average 0.3 eV too wide for 32 semiconductors (at worst 1.0), and too narrow for five wide-gap oxides (0.5), seven wide-gap halides (1.0), and copper(I) oxide and halides (0.9). Quantum ESPRESSO's atomic code gives that change in the potential, and VASP the levels. Our own scripts trim the change, add it to the PAW data, choose the shells and radii, and find the band edges.", "caveats": ["Its base functional and its rule for d shells were kept here partly because the alternatives overshot measured gaps further, and this crystal may have been among those compared."]}, "structure": {"cell": {"a": 5.979, "b": 6.714, "c": 3.214}, "sites": [["Ru", "2a", 0, 0, 0], ["Sb", "4g", 0.1825, 0.3588, 0]], "relaxed_in": "r²SCAN", "starting_structure": "a measured one from the Crystallography Open Database"}, "values": {"band_gap_in_PBEsol-1/2_in_eV": 0.25, "excess_of_the_least_direct_gap_over_the_band_gap_in_PBEsol-1/2_in_eV": 0.4}, "notes_on_the_results": {"notes": ["Band gap in PBEsol-1/2, by VASP, on the structure that r²SCAN gave: 0.25 eV, indirect, from the zone-boundary point k = (0.5, 0.5, 0.5) to a point near k = (0, 0, 0.28). The least direct gap is 0.65 eV, at a point near k = (0.01, 0.24, 0.27). Here k is in the reciprocal axes of the conventional cell.", "In plain PBEsol, the valence top's projection on the atoms' orbitals is 70% Sb p and 19% Ru d. Several sets of shells were tried. Of those that ended with their shells at the top, this one gave the widest gap. A quarter of an electron was taken from Sb 5p, since its atoms are bonded to corrected atoms and share the hole with them.", "The radius was scanned on a coarser k-mesh, where plain PBEsol gives no gap. With Sb 5p's potential cut off at 1.91, 2.23 and 2.61 Å, the gap is 0.22, 0.25 and 0.11 eV, so 2.12 Å was taken, at the peak of a curve through those.", "With the correction, the projection is 62% Sb p and 27% Ru d at the valence top, and 83% Ru d and 15% Sb p at the conduction bottom.", "Band gap in r²SCAN itself, by our DFT code in the ground state: 0.15 eV, indirect, from the zone-boundary point k = (0.5, 0.5, 0.5) to a point near k = (0, 0, 0.28)."]}, "run_times": {"this_calculation": ["VASP, PBEsol-1/2 ground state and band-edge search, with the coarser runs that choose the correction (6 atoms, 160 k-points): 6.5 min on 16 vCPUs (AMD EPYC)."]}}